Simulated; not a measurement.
{"formula": "MoS2", "space_group": "P6_3/mmc", "property": "point defect", "of": {"defect": "interstitial H"}, "method": {"name": "r²SCAN+rVV10 supercell at one k-point, searched from several starting structures in PBEsol, corrected for its size, and set against HSE06's band edges, with the energies of the states that are stable or nearly so from a larger supercell of 114 atoms", "program": "VASP 6.6.1, with our DFT code for the band edges and the permittivity, and pydefect 0.10.1 for the correction", "known_error": "This sort of defect wasn't checked systematically, but donors' levels deeper than 0.1 eV were 0.4 eV from measured ones on average, and anion vacancies' 0.6 eV; formation energies were 0.5 eV off for Schottky and Frenkel pairs, nearly all in halides, and a like calculation of neutral oxygen vacancies was 0.8 eV off; those tests had no larger supercell."}, "notes": ["Charges from +1 to −1 were calculated, in a supercell of 54 atoms whose images lie 9.5 Å apart. There, at one mean-value k-point, away from Γ, VASP relaxed 15 defect structures with PBEsol, and then, with r²SCAN+rVV10, the best at each charge that the defect held. A relaxation stops, often at its first step in the second functional, once it is predicted to gain under 4 meV more in the first or 8 meV in the second, and that gain is counted. One that runs out of steps may have up to 50 meV left. The size correction (after Kumagai and Oba) uses a static permittivity of 5.6 to 14.8 by axis.", "H₂ is taken as no richer than at 1000 K and 1 bar, and all else is at 0 K. Steam and hydrogen's other gaseous compounds are counted only as solids at 0 K, so in a crystal that hydrogen reduces easily the true formation energy is higher.", "Only the nearest neighbours are listed, so longer bonds may be left out."], "caution": "Some of these results are doubtful; see the notes after them.", "structure": {"cell": {"a": 3.176, "c": 12.514}, "sites": [["Mo", "2b", 0, 0, 0.25], ["S", "4f", "1/3", "2/3", 0.1258]], "relaxed_in": "r²SCAN+rVV10", "starting_structure": "a calculated one from the Materials Project"}, "values": {"host_band_gap_eV": 1.44, "stable_charges": null, "transition_levels": [{"charges": "+1/0", "above_valence_band_eV": null, "below_conduction_band_eV": null}, {"charges": "0/-1", "above_valence_band_eV": null, "below_conduction_band_eV": null}], "formation_energy_with_fermi_level_at_valence_band_top_eV": {"+1": 1.34, "0": null, "-1": 3.51}, "formation_energy_with_fermi_level_in_mid_gap_eV": null, "growth_for_these_energies": {"favours_the_defect": "most", "chemical_potentials_from_elements_at_0_K_eV": {"H": -0.71}, "in_equilibrium_with": ["H₂ gas at 1000 K and 1 bar"]}, "unpaired_electrons": {"+1": 0, "0": 1, "-1": 0}}, "ground_state": {"method": "r²SCAN+rVV10", "program": "our DFT code", "energy_above_hull_meV_per_atom": 5, "magnetic_order": "none"}, "notes_on_the_results": {"notes": ["The perfect crystal gains by a distortion that a defect or a carrier set off in another calculation, so it is probably unstable at 0 K, and these numbers are for the undistorted form.", "Aligned by the mean electrostatic potential, HSE06's valence-band top lies 0.28 eV below r²SCAN+rVV10's, and its conduction-band bottom 0.11 eV above r²SCAN+rVV10's, whose gap is 1.05 eV with the supercell's settings. Unless it is said below, a deep level stays put while those edges move, so its depth changes by that edge's shift.", "With r²SCAN+rVV10, VASP also relaxed the states that are stable or nearly so in a larger supercell, of 114 atoms whose images lie 13.8 Å apart, and corrected them likewise. That changed their energies by +0.04 eV at +1, +0.01 eV at 0, +0.02 eV at 0 with the electron trapped and +0.04 eV at −1. The results include those changes, while the structures, the relaxation that follows a capture and any other state's energy are the first cell's. Counting from the valence-band top, the first cell alone gave (+1/0) at 0.96 eV; (0/−1) unsettled at 1.22 eV. Not all of that is settled.", "The charges' crossing (+1/−1) lies 1.09 eV above the valence-band top.", "At a charge of +1, it has 1 S at 1.36 Å. At a charge of −1, it has 1 S at 1.42 Å. At a charge of 0 the defect has the localised electron. 47% of its orbital is on one Mo. The Mo's 6 bonds to S, of 2.39 to 2.42 Å, change by between −0.04 and +0.23 Å. Farther out, one H at 3.50 Å moves most, by 0.74 Å.", "The following capture's numbers are only for information, and aren't settled, since the energy of one of its two charges isn't. At a charge of 0 the defect can capture a hole from the valence-band top, which frees 0.94 eV. The atoms then move, by 4.0 amu^½ Å in mass-weighted distance, and give 0.45 eV to phonons, so the emission peaks at 0.48 eV. By the forces that set off that motion, the phonons' mean energy is 45 meV, and so the Huang–Rhys factor is 10. That makes the band 0.34 eV wide at half its height in the cold, and 0.40 eV at 300 K. The two states' parabolas cross 0.13 eV up, which is the classical barrier to capture without light. Any error in HSE06's gap passes into these energies.", "At a charge of 0 the electron is loosely trapped. In our tests such ones came out up to 1.1 eV deeper than in HSE06, so that charge's energy and levels aren't settled. That charge may be the lowest in mid-gap, so the energy there isn't settled. H is bonded at −1 as it is at +1, so it isn't a hydride there, and the two electrons are on the host.", "These numbers aren't settled, and are only for information. The charges that came out stable are +1, 0 and −1. With the Fermi level at the valence-band top, the formation energy came out at 2.27 eV at a charge of 0. A localised carrier's energy is from an orbital of the distorted cell without it, and moves with its band edge from r²SCAN to HSE06. Counted from the valence-band top, the runs put the level (+1/0) at 0.94 eV and the level (0/−1) at 1.24 eV. In mid-gap the formation energy came out at 2.06 eV.", "The remaining notes are on the crystal's structure and ground state.", "The crystal lies 5 meV per atom above another structure of this formula, a measured one (COD 1531960) in space group P6_3/mmc too but with its atoms arranged differently.", "At its size, the gap in r²SCAN+rVV10 is typically 20 to 40% too narrow, by our tests, and can be under half the real one."]}, "run_times": {"this_property": ["Our DFT code, r²SCAN single point, 2 runs (6 atoms): 3 s (98 k-points) and 3 s (432 k-points) on 4 vCPUs.", "Our DFT code, r²SCAN single point with band energies, 4 runs (6 atoms): from 3 s (98 k-points, bands at 6 k-points) to 6 s (243 k-points, bands at 4 k-points) on 4 vCPUs, summing to 18 s.", "Our DFT code, HSE06 single point with band energies (6 atoms, 243 k-points, bands at 3 k-points): 27 s on 16 vCPUs (AMD EPYC).", "Our DFT code, r²SCAN DFPT Γ-point phonons, permittivity and Born charges with their ground state (6 atoms, 243 k-points, 243-point k-mesh for the density and further k-points of its own for the field's response): 13 s on 16 vCPUs (AMD EPYC).", "pydefect, finite-size charge corrections, 23 runs: 2 to 4 s each on 4 vCPUs, summing to 66 s.", "Its runs, timed or not, include those on the perfect crystal, and any on an element, but not those behind its hull of competing phases."]}}